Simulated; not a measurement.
{"formula": "VFe2Ni6", "space_group": "C2/m", "property": "relaxed structure and formation energy", "method": {"name": "r²SCAN", "program": "dft", "known_error": "On magnetic metals in our tests, it missed measured formation enthalpies by 0.08 eV per atom and volumes by 2% on average. Its competing phases and elements may have used any of our builds. Put on one zero, their energies agreed within 0.13 meV per atom in nine of ten, but about one magnetic run in fifty ended in another state."}, "notes": ["A learned potential took the relaxation's first steps, and DFT finished it. No distortion of lower symmetry was looked for, except any that an order of spins or orbitals brings, so the crystal may be unstable against one.", "The hull is built from a list of measured and predicted phases of these elements, in the same method. Most of those were relaxed by a learned potential and then loosely by DFT, which in a few left the potential's cell as it was.", "In our tests the cohesive energies of 22 transition metals missed by 0.4 eV per atom on average, and a compound carries its elements' errors in proportion.", "The states at the Fermi level are averaged over about 0.1 eV.", "A label such as Ni1 counts that element's sites, in the structure's order.", "The formation energy is relative to bcc V, ferromagnetic bcc Fe and ferromagnetic fcc Ni.", "Our list of phases has no other structure of this formula, so none was compared.", "r²SCAN puts the magnetic metals Cr, Fe and Co too low in energy beside many of their compounds, so one that has been made can seem unstable, most of all where that element is among its competing phases. In our tests, the formation energies of CoSb, Co₂P, Zr₂Co, HfCo₂, FeGe, FeSi and Cr₃Si lay about 0.1 to 0.2 eV per atom above measured ones, but those of Pt's alloys with Cr or Fe (CrPt₃, FePt, FePt₃ and Fe₃Pt) lay about as far below.", "r²SCAN can give a metal moments that are too large, or that the real one lacks, and can choose the wrong order."], "structure": {"cell": {"a": 7.969, "b": 3.524, "c": 7.507, "beta": 109.04}, "sites": [["V", "2a", 0, 0, 0], ["Fe", "4i", 0.3276, 0, 0.7704], ["Ni", "4i", 0.0009, 0, 0.6666], ["Ni", "4i", 0.3347, 0, 0.1118], ["Ni", "4i", 0.3356, 0, 0.4475]], "relaxed_in": "r²SCAN", "before_relaxation": {"source": "a calculated one from the Alexandria database", "space_group": "C2/m", "cell": {"a": 8.03, "b": 3.533, "c": 7.56, "beta": 109.41}, "sites": [["V", "2a", 0, 0, 0], ["Fe", "4i", 0.3293, 0, 0.7718], ["Ni", "4i", 0.0005, 0, 0.6692], ["Ni", "4i", 0.3345, 0, 0.1111], ["Ni", "4i", 0.3347, 0, 0.4462]]}}, "values": {"formation_energy_eV_per_atom": -0.092, "energy_above_hull_meV_per_atom": 71, "cohesive_energy_eV_per_atom": 4.75, "band_gap_eV": 0.0, "states_at_fermi_level_per_eV_per_atom": 0.76, "unenhanced_sommerfeld_coefficient_mJ_per_K2_per_mol_of_atoms": 1.78, "density_g_per_cm3": 8.58, "volume_Å3_per_atom": 11.07, "magnetic_order": "ferrimagnetic", "kind_of_order_is_decided_in_this_method": true, "net_moment_μB_per_formula_unit": 7.91, "dimensions_of_bonding": 3, "is_polar": false, "nearest_neighbours_Å": {"Fe–Ni": 2.45, "Ni–Ni": 2.48, "V–Ni": 2.5}, "neighbours": {"V": "8 Ni (4 at 2.50, 2 at 2.51 and 2 at 2.52 Å) and 4 Fe at 2.53 Å [cuboctahedron]", "Fe": "10 Ni at 2.45 to 2.54 Å and 2 V at 2.53 Å [cuboctahedron]", "Ni1": "3 Fe (1 at 2.46 and 2 at 2.51 Å), 8 Ni (4 at 2.48, 3 at 2.50 and 1 at 2.54 Å) and 1 V at 2.51 Å [cuboctahedron]", "Ni2": "5 Ni (2 at 2.48, 2 at 2.50 and 1 at 2.52 Å), 3 V (2 at 2.50 and 1 at 2.52 Å) and 4 Fe (2 at 2.51 and 2 at 2.54 Å) [cuboctahedron]", "Ni3": "3 Fe (1 at 2.45 and 2 at 2.47 Å) and 9 Ni at 2.48 to 2.54 Å [cuboctahedron]"}, "shortest_distances_of_other_pairs_Å": {"V–V": 3.52, "Fe–Fe": 3.52}, "lowest_mixture_of_other_formulas": [{"formula": "VNi3", "space_group": "I4/mmm", "share_of_atoms": 0.444, "formation_energy_eV_per_atom": -0.223, "structure_is_from": "the Materials Project"}, {"formula": "FeNi", "space_group": "P4/mmm", "share_of_atoms": 0.333, "formation_energy_eV_per_atom": -0.105, "structure_is_from": "the Materials Project"}, {"formula": "FeNi3", "space_group": "Pm-3m", "share_of_atoms": 0.222, "formation_energy_eV_per_atom": -0.13, "structure_is_from": "the Materials Project"}], "energy_above_that_mixture_meV_per_atom": 71}, "run_times": {"relaxation_and_ground_state": ["The learned potential PET-OMat, first guess at the structure, which DFT may not use (9 atoms): 7 s on 4 vCPUs (Intel Xeon).", "r²SCAN single point (9 atoms, 98 k-points, spin-polarised): 46 s on 4 vCPUs (AMD EPYC).", "r²SCAN relaxation, 2 runs (spin-polarised): 23 s (9 atoms, 450 k-points, 5 steps) and 2.0 min (18 atoms, 210 k-points, 8 steps) on 16 vCPUs (AMD EPYC).", "r²SCAN single point, 5 runs (9 atoms, 320 k-points, light settings): from 13 s to 41 s (spin-polarised) on 4 vCPUs (AMD EPYC), summing to 2.1 min.", "r²SCAN single point, 14 runs (spin-polarised): from 9 s (9 atoms, 384 k-points, light settings) to 2.2 min (18 atoms, 480 k-points) on 16 vCPUs (AMD EPYC), summing to 7.4 min.", "r²SCAN single point with band energies, 2 runs (9 atoms, 980 k-points, bands at 307 k-points, spin-polarised): 31 to 32 s each on 16 vCPUs (AMD EPYC).", "Together these used 3.1 vCPU-hours."]}}